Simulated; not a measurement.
{"what": "the Si 2p and O 1s XPS lines at a defect", "defect": "a dangling bond on Si, backed by two Si and one O", "place": "0.5 Å into the Si from interface 4, the lower (001) face of Si under SiO₂", "stack": "Al-doped HfO₂/SiO₂ on Si(001)", "series": ["XPS lines: the dangling bonds of one stack, in a stack of Al-doped HfO₂/SiO₂ on Si(001)"], "model": "The clean cell has 290 atoms and is 10.9 × 10.9 Å in the plane. It repeats 16 Å of Si, 6 Å of amorphous SiO₂, 11 Å of amorphous HfO₂ and 5 Å of amorphous SiO₂, with no vacuum. The cell is a periodic stack of 16 Å of Si(001), at its own r²SCAN lattice in the plane, and 11 Å of amorphous HfO₂, of about 9.2 g/cm³, with 6 Å of amorphous SiO₂ between them on each side. Two Al atoms (1.7×10¹⁴ cm⁻²) lie at each interface of the SiO₂ with the HfO₂, as a dipole layer. The channel's two faces have 24 Si–O and 4 Si–H bonds, and 2 Si–Si between their own atoms. The film has just enough oxygen to close every shell. The learned potentials NEP89 and PET-MAD melted the film and cooled it over about 160 ps, with restraints that kept the faces' chosen bonds, the layers and a small dipole, and kept it from crystallising. It was chosen from several such quenches for a clean gap and a weak field in the channel, in r²SCAN. r²SCAN made and undid 24 defects in it, to let it settle, and relaxed its atoms and its period. A real interface has many local structures, and this is only one model.", "method": "XPS binding energies by ΔSCF in VASP 6.6.1, with plane waves to 420 eV and PAW potentials, in the screened hybrid HSE06, the meta-GGA r²SCAN and the GGA PBEsol, each self-consistent. A binding energy is the total energy with one core electron taken from one atom, less the ground state's, with the atoms held. The valence electrons relax about the hole. The hole is spherical and has no spin, and the other core electrons are frozen, so there are no multiplets, spin–orbit splittings, satellites or widths. The structures were relaxed beforehand in our DFT code's HSE06. The runs have the one k-point (¼, ¼, ¼). The electron leaves the cell, and the hole's periodic images are removed by this study's own solution of Komsa and Pasquarello's model, with the layers' calculated optical permittivities. That leaves a lone hole at its nearest interface, with the thick layer on each side going on for ever, and with any layer of under 8.5 Å between them as it is. No layer has free carriers. The defect has the lowest form that a search found near its site, from starts that were built by rule or proposed by learned potentials. It's named as it was built, and its bonds show what it became. Only a few of the added and near atoms have a hole. Most near ones were picked for a bond to an added atom or for the largest change of their potential in our DFT code, so they aren't typical. Each charge has the spin that a search for lower electronic states found in our DFT code, and keeps it with the hole. Of the charges that stayed at the defect, those given are up to three that HSE06 has lowest as the Fermi level crosses the gap of Si, with the one at its top, and the neutral one of a bare O vacancy. None under −4 was tried, and those over +4 only for some impurities and added protons. The defect's own images are removed by that model too, with static permittivities, and its cell is lined up with the clean stack at the far atoms. The PAW files are Al_GW, H, Hf_sv_GW, O and Si_GW. VASP's warning from BRMIX comes once, as a charged cell's run starts from neutral atoms' densities, and is harmless there. Where mixing didn't settle, a run went on by direct minimisation, and any error from FEXCP is that first try's.", "known_errors": "Against measurements, this study's HSE06 values (r²SCAN's at metals) were off on average by 0.32 eV (28.4%) in 55 shifts of atoms at interfaces or defects (with the right sign in 50 of the 51 of 0.3 eV or more), 0.33 eV (12.1%) in 16 shifts between layers (with the right sign in 16 of the 16 of 0.3 eV or more) and 0.42 eV (42% of a typical shift of 1 eV) in 38 lines counted from another element's or from a metal's Fermi level. Our marks are 25% with nine right signs in ten for each of the first two groups, and 0.5 eV for the third. By those, the first misses. Without GeO₂'s values, whose miss led us to change Ge's PAW file, the first group was 0.29 eV (26.6%) off, and the first misses. 49 more measured values have no calculated one. A measured peak's assignment to a bonding is itself often inferred, and some were measured on another shell, as Ga's and Ge's 3d. Of the shifts in the first two groups, Si's 36 were 0.20 eV (10.8%) off; O's 12 were 0.50 eV (32.1%) off. As a test of the frozen core, HSE06's shifts between gas molecules were set against all-electron ΔSCF in PySCF: Si 2p was, on average over 5 shifts, 0.26 eV (12%) too large; O 1s was, on average over 15 shifts, 0.02 eV (1%) off. In r²SCAN, a cell of twice the area moved six shifts in three clean stacks by up to 0.04 eV (4% of a shift of 1 eV), and a 4 × 4 mesh of k-points by up to 0.01. A shift between two layers includes this model's interface dipole. Its error can only be judged from the band offsets, which have the functional's own error too. Over this study's defects the size checks average 0.02, 0.03 and 0.07 eV at charges 0, ±1 and ±2 (about 9, 3 and 6% of the initial-state changes), though far-reaching forms have none. At ±3 and ±4, where few have one, the correction for the defect's images averages 0.4 eV (25%). No higher charge has one, so those are the least sure. ", "notes": ["An unpaired electron splits the lines of the atoms that it lies on, and the values are of the mean.", "A hole and its periodic images can pull an empty level under the filled ones, and the lowest state then has electrons in that level, which sudden photoemission need not put there. Where that happened or was likely, or the run didn't settle, the value is instead that of the state which direct minimisation reaches from the ground state's orbitals, with no empty bands, of which VASP warns. That is so in r²SCAN and PBEsol for O247 in the clean stack, O225 in the clean stack and O262 in the clean stack.", "No value is given where it wasn't run, as r²SCAN's hole had drawn electrons into an empty level. That is so in HSE06 for Si6 in charge +1 and Si6 in charge 0.", "No value is given where the hole pulls an empty level under the filled ones, and draws electrons into it, which sudden photoemission need not do. That is so in r²SCAN and PBEsol for Si6 in charge +1, O109 in charge +1 and Si6 in charge 0, and in PBEsol for O109 in charge 0.", "No value is given where a run didn't converge or gave no result. That is so in HSE06 for O109 in charge +1."], "conventions": "A shift is positive where the binding energy is higher, and counts from a layer's mean line in the clean stack: Si 2p from that of the Si and O 1s from that of the amorphous SiO₂ between interfaces 1 and 2. A mean line is that of the layer's regular inner atoms, with their mean initial state and the mean screening of up to three of them. A shift's initial-state part is that of the core's Kohn–Sham level in the ground state, and its final-state part is the rest, which comes from how the hole is screened. Each binding energy is calculated as a difference from the same line in a gas, and put on an absolute scale by the measured Si 2p at 107.3 eV in SiH₄ (as given in Ozaki, arXiv:1607.05544, 2016) and O 1s at 539.9 eV in H₂O (as given in Huang, J. Chem. Theory Comput., 20, 7990, 2024). A shift uses no measured value. The valence edge of Si is its bulk's, at the layer's middle in the clean stack, in each functional's own bands, and a crystal's includes spin–orbit coupling. Its distance from this cell's last filled level is our DFT code's, with r²SCAN's for PBEsol. A measurement from the Fermi level is higher by that level's height over the edge. An IAO charge is an atom's charge in our DFT code's intrinsic atomic orbitals, in HSE06, without the hole. Atoms keep their numbers in the clean stack. A depth counts from the plane that divides two layers, which an interface's own atoms can lie on either side of. Interface 1 is the upper (001) face of Si under SiO₂. Interface 2 is the first interface of SiO₂ with HfO₂. Interface 3 is the second interface of SiO₂ with HfO₂. Interface 4 is the lower (001) face of Si under SiO₂. Added atoms follow the last. A change is an atom's binding energy with the defect, less its own in the clean stack. Places in Å count from the defect's centre, with z across the layers. A size check is what a cell of twice the area, relaxed again, would add to a line's initial-state part, going by the potential at that atom in our DFT code's HSE06. The values don't include it.", "mean_lines_of_the_clean_stack": [{"line": "Si 2p", "layer": "Si", "inner_atoms": 64, "of_which_a_hole_counts_in_the_mean": 1, "shift_eV": "the zero", "Si 2p binding energy from the valence edge of Si, eV": {"HSE06": 99.14, "r²SCAN": 99.28, "PBEsol": 99.59}, "standard_deviation_of_their_initial_state_shifts_in_PBEsol_eV": 0.08, "slope_of_the_layer's_initial_state_shifts_along_z_in_PBEsol_eV_per_nm": -0.09, "part of the line that is screening by the other layers, in the continuum model, eV": 0.02}, {"line": "Si 2p", "layer": "amorphous SiO₂ between interfaces 1 and 2", "inner_atoms": 9, "of_which_a_hole_counts_in_the_mean": 3, "shift_eV": {"HSE06": 3.48, "r²SCAN": 3.59, "PBEsol": 3.23}, "Si 2p binding energy from the valence edge of Si, eV": {"HSE06": 102.62, "r²SCAN": 102.87, "PBEsol": 102.82}, "standard_deviation_of_their_initial_state_shifts_in_PBEsol_eV": 0.15, "slope_of_the_layer's_initial_state_shifts_along_z_in_PBEsol_eV_per_nm": 0.28, "part of the line that is screening by the other layers, in the continuum model, eV": -0.55}, {"line": "O 1s", "layer": "amorphous SiO₂ between interfaces 1 and 2", "inner_atoms": 15, "of_which_a_hole_counts_in_the_mean": 3, "shift_eV": "the zero", "O 1s binding energy from the valence edge of Si, eV": {"HSE06": 531.89, "r²SCAN": 532.21, "PBEsol": 532.38}, "standard_deviation_of_their_initial_state_shifts_in_PBEsol_eV": 0.19, "slope_of_the_layer's_initial_state_shifts_along_z_in_PBEsol_eV_per_nm": 0.28, "part of the line that is screening by the other layers, in the continuum model, eV": -0.5}, {"line": "O 1s", "layer": "amorphous HfO₂", "inner_atoms": 29, "of_which_a_hole_counts_in_the_mean": 3, "shift_eV": {"HSE06": -0.98, "r²SCAN": -1.03, "PBEsol": -0.97}, "O 1s binding energy from the valence edge of Si, eV": {"HSE06": 530.91, "r²SCAN": 531.18, "PBEsol": 531.4}, "standard_deviation_of_their_initial_state_shifts_in_PBEsol_eV": 0.23, "slope_of_the_layer's_initial_state_shifts_along_z_in_PBEsol_eV_per_nm": 0.3, "part of the line that is screening by the other layers, in the continuum model, eV": 0.01}, {"line": "Si 2p", "layer": "amorphous SiO₂ between interfaces 3 and 4", "inner_atoms": 11, "of_which_a_hole_counts_in_the_mean": 3, "shift_eV": {"HSE06": 4.02, "r²SCAN": 4.1, "PBEsol": 3.7}, "Si 2p binding energy from the valence edge of Si, eV": {"HSE06": 103.16, "r²SCAN": 103.38, "PBEsol": 103.29}, "standard_deviation_of_their_initial_state_shifts_in_PBEsol_eV": 0.36, "slope_of_the_layer's_initial_state_shifts_along_z_in_PBEsol_eV_per_nm": -0.41, "part of the line that is screening by the other layers, in the continuum model, eV": -0.6}, {"line": "O 1s", "layer": "amorphous SiO₂ between interfaces 3 and 4", "inner_atoms": 17, "of_which_a_hole_counts_in_the_mean": 3, "shift_eV": {"HSE06": 0.17, "r²SCAN": 0.14, "PBEsol": 0.11}, "O 1s binding energy from the valence edge of Si, eV": {"HSE06": 532.05, "r²SCAN": 532.35, "PBEsol": 532.49}, "standard_deviation_of_their_initial_state_shifts_in_PBEsol_eV": 0.29, "slope_of_the_layer's_initial_state_shifts_along_z_in_PBEsol_eV_per_nm": -0.41, "part of the line that is screening by the other layers, in the continuum model, eV": -0.64}], "the_same_atoms_in_the_clean_stack": [{"atom": "Si6", "place": "0.5 Å into the Si from interface 4", "bonds_angstrom": {"H116": 1.486, "O109": 1.646, "Si9": 2.34, "Si16": 2.347}, "iao_charge": 0.7, "Si 2p shift, eV": {"HSE06": 1.17, "r²SCAN": 1.22, "PBEsol": 1.05}, "parts_of_PBEsol's_shift_eV": {"initial_state": 0.44, "final_state": 0.61}}, {"atom": "O109", "place": "at interface 4", "bonds_angstrom": {"Si3": 1.635, "Si6": 1.646}, "bond_angles_degrees": [143], "iao_charge": -0.89, "O 1s shift, eV": {"HSE06": -0.92, "r²SCAN": -0.91, "PBEsol": -0.92}, "parts_of_PBEsol's_shift_eV": {"initial_state": 0.18, "final_state": -1.1}}], "with_the_defect": [{"charge": "+1", "net_spin_moment_mu_B": 0, "Fermi levels at which our DFT code's HSE06 has it lowest of the charges that stayed at the defect, in eV over the valence edge of Si where that layer comes nearest, in a gap of 1.13 eV": [0.0, 0.27], "place": "1.0 Å into the Si from interface 4", "atoms_with_a_hole": [{"atom": "Si6", "which": "0.0 Å from the defect's centre", "place": "1.0 Å into the Si from interface 4", "bonds_angstrom": {"O109": 1.604, "Si9": 2.279, "Si16": 2.297}, "bond_angles_degrees": [113, 114, 127], "iao_charge": 0.85, "size_check_eV": -0.04}, {"atom": "O109", "which": "1.6 Å from the defect's centre", "place": "0.1 Å into the Si from interface 4", "bonds_angstrom": {"Si6": 1.604, "Si3": 1.673}, "bond_angles_degrees": [135], "iao_charge": -0.85, "size_check_eV": -0.04}], "near_atoms_angstrom": {"Si6": [0.0, 0.0, 0.0], "O109": [0.96, 0.99, -0.82], "Si9": [1.04, -1.88, 0.75], "Si16": [-1.8, 1.06, 0.96], "Si3": [2.05, 2.19, -0.41], "Si17": [2.31, -0.34, 2.19], "Si24": [-0.38, 2.46, 2.26], "Si22": [-0.44, -3.12, 2.11], "Si27": [0.96, 1.03, 3.56], "Si21": [-3.13, -0.39, 2.22], "Si7": [-2.88, 2.6, -0.43], "Si12": [3.67, 1.08, 0.89], "Si11": [0.88, 3.81, 0.77], "Si1": [2.79, -2.82, -0.58], "O108": [3.73, -1.52, -0.79], "O110": [-1.78, 3.66, -0.97], "O113": [2.48, 2.88, -1.78]}, "PBEsol's initial-state changes of the near atoms' lines, with no hole, eV": {"Si6 2p": 1.37, "O109 1s": 0.96, "Si9 2p": 0.68, "Si16 2p": 0.66, "Si3 2p": 0.46, "Si17 2p": 0.52, "Si24 2p": 0.45, "Si22 2p": 0.33, "Si27 2p": 0.33, "Si21 2p": 0.31, "Si7 2p": 0.43, "Si12 2p": 0.31, "Si11 2p": 0.3, "Si1 2p": 0.37, "O108 1s": 0.32, "O110 1s": 0.35, "O113 1s": 0.32}}, {"charge": "0", "net_spin_moment_mu_B": 1, "hirshfeld_spins_in_dft's_HSE06": {"Si6": 0.59}, "Fermi levels at which our DFT code's HSE06 has it lowest of the charges that stayed at the defect, in eV over the valence edge of Si where that layer comes nearest, in a gap of 1.13 eV": [0.27, 1.13], "place": "0.5 Å into the Si from interface 4", "atoms_with_a_hole": [{"atom": "Si6", "which": "0.0 Å from the defect's centre", "place": "0.5 Å into the Si from interface 4", "bonds_angstrom": {"O109": 1.649, "Si9": 2.337, "Si16": 2.343}, "bond_angles_degrees": [106, 107, 113], "iao_charge": 0.53, "size_check_eV": 0.0}, {"atom": "O109", "which": "1.6 Å from the defect's centre", "place": "at interface 4", "bonds_angstrom": {"Si3": 1.639, "Si6": 1.649}, "bond_angles_degrees": [144], "iao_charge": -0.88, "O 1s shift, eV": {"HSE06": -1.01, "r²SCAN": -1.0}, "change_eV": {"HSE06": -0.09, "r²SCAN": -0.09}, "size_check_eV": 0.0}], "near_atoms_angstrom": {"Si6": [0.0, 0.0, 0.0], "O109": [1.12, 1.11, -0.49], "Si9": [1.18, -1.64, 1.18], "Si16": [-1.55, 1.13, 1.35], "Si3": [2.16, 2.26, 0.04], "Si17": [2.48, -0.26, 2.65], "Si24": [-0.23, 2.54, 2.7], "Si7": [-2.7, 2.69, 0.06], "Si22": [-0.23, -2.97, 2.53], "Si21": [-2.93, -0.25, 2.63], "Si1": [2.91, -2.68, -0.1], "O117": [-3.26, 1.99, -1.29], "O110": [-1.64, 3.79, -0.51], "O108": [3.92, -1.43, -0.35], "Si12": [3.81, 1.19, 1.34], "Si11": [1.04, 3.9, 1.24], "O113": [2.67, 3.04, -1.29]}, "PBEsol's initial-state changes of the near atoms' lines, with no hole, eV": {"Si6 2p": 0.11, "O109 1s": 0.08, "Si9 2p": 0.06, "Si16 2p": 0.06, "Si3 2p": 0.02, "Si17 2p": 0.01, "Si24 2p": 0.01, "Si7 2p": 0.0, "Si22 2p": 0.0, "Si21 2p": 0.0, "Si1 2p": 0.0, "O117 1s": 0.0, "O110 1s": 0.0, "O108 1s": 0.01, "Si12 2p": 0.01, "Si11 2p": 0.01, "O113 1s": 0.02}}], "median minutes for one hole on 32 CPUs, with each functional starting from the last one's orbitals": {"PBEsol": 6.5, "r²SCAN": 9.4, "HSE06": 52.4}, "run_times": ["single points of the ground state in VASP, in PBEsol, then r²SCAN, then HSE06, 3 runs (289 to 290 atoms): 4,366 to 10,132 s each on 32 vCPUs (AMD EPYC).", "single points with a core hole in VASP, in PBEsol, then r²SCAN, then HSE06, 20 runs (289 to 290 atoms): 2,693 to 10,588 s each on 32 vCPUs (AMD EPYC, Intel Xeon).", "single points with a core hole and no empty bands in VASP, from PBEsol's ground state, in PBEsol, then r²SCAN, 3 runs (290 atoms): 857 to 1,631 s each on 32 vCPUs (AMD EPYC, Intel Xeon).", "single points with a core hole in VASP, in PBEsol, then r²SCAN, 2 runs (289 atoms): 1,505 to 2,959 s each on 32 vCPUs (AMD EPYC, Intel Xeon)."]}